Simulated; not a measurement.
{"formula": "Cd3BeTe4", "space_group": "I-42m", "property": "piezoelectric response", "method": {"name": "r²SCAN+rVV10, from the Berry phases and stresses of strained cells, the Born charges and the vibrations at Γ, at 0 K, with the response to a field in r²SCAN", "program": "dft", "known_error": "In our tests of r²SCAN on three crystals like wurtzite, d₃₃ was 2 to 20% from the measured one, and a soft crystal's coefficients, or those whose electrons' and atoms' parts largely cancel, can be much further off."}, "notes": ["The coefficients are the independent ones of one domain, in Voigt's notation, with x along a and y in the plane of a and b. e is for a held strain, and d for a free crystal.", "The values leave out spin–orbit coupling.", "The remaining notes are on the crystal's structure and ground state.", "The gap in r²SCAN+rVV10 is typically 20 to 30% too narrow, by our tests.", "With spin–orbit coupling a gap in r²SCAN+rVV10 is usually too narrow, so it needn't be nearer the real one than the gap without."], "caution": "Some of these results are doubtful; see the notes after them.", "values": {"largest_longitudinal_e_C_per_m2": 0.08, "largest_longitudinal_d_pC_per_N": 1.7, "largest_shear_d_pC_per_N": 3.6, "size_of_hydrostatic_d_pC_per_N": 0.0, "largest_longitudinal_g_mV_m_per_N": 18.6, "largest_thickness_coupling_k2_percent": 0.1, "largest_shear_thickness_coupling_k2_percent": 0.3, "largest_clamped_film_e31f_C_per_m2": 0.09, "largest_harvesting_figure_GPa": 0.1, "e_C_per_m2": {"e14": -0.09, "e36": -0.04}, "d_pC_per_N": {"d14": -3.6, "d36": -1.6}, "elastic_constants_GPa": {"C11": 62.6, "C12": 39.0, "C13": 39.1, "C33": 60.9, "C44": 24.1, "C66": 24.7}}, "structure": {"cell": {"a": 6.305, "c": 12.496}, "sites": [["Cd", "2a", 0, 0, 0], ["Cd", "4d", 0, 0.5, 0.25], ["Be", "2b", 0, 0, 0.5], ["Te", "8i", 0.2248, 0.2248, 0.3857]], "relaxed_in": "r²SCAN+rVV10", "starting_structure": "a calculated one from the Alexandria database"}, "ground_state": {"method": "r²SCAN+rVV10", "program": "dft", "energy_above_hull_meV_per_atom": 15, "magnetic_order": "none"}, "notes_on_the_results": {"notes": ["The longitudinal e is largest in size along (x, y, z) = (0.58, 0.58, 0.58), at −0.08 C/m². Of that, +0.69 comes from the electrons with the atoms held, and −0.77 from the atoms' shifts.", "A plate's most nearly longitudinal thickness vibration has a coupling k² of up to 0.1%, with the plate's normal along (x, y, z) = (0.58, 0.58, 0.58). Along it, the static permittivity with the cell held is 10.3, and the stiffness against stretching is 79 GPa. A shear thickness vibration's k² is up to 0.3%, with the normal along the lattice's [110]. Its motion is along (x, y, z) = (0.00, 0.00, 1.00), with an e of 0.09 C/m² in size and a stiffness at zero field of 24.1 GPa. The static permittivity along that normal is 10.4.", "In a film that its substrate holds in the plane, the transverse coefficient e₃₁,f, which is the charge on its faces for a stretch in the plane, is up to 0.09 C/m² in size, with the film's normal along a. With that normal, e₃₁,f is −0.09 C/m² for a stretch along (x, y, z) = (0.00, 0.71, 0.71), against +0.09 for one across that. Of the −0.09, +0.59 comes from the electrons with the atoms held, and −0.68 from the atoms' shifts. The harvesting figure e₃₁,f²/ε is up to 0.1 GPa, with the normal along a, where the film's relative permittivity is 10.4.", "In size, the largest longitudinal d is 1.7 pC/N, along (x, y, z) = (0.58, 0.58, 0.58). The largest voltage coefficient g of a plate with electrodes on its faces, which is d over the free crystal's permittivity, both along its normal, is 18.6 mV m/N, along (x, y, z) = (0.58, 0.58, 0.58). The largest shear coefficient of any cut is 3.6 pC/N in size, with the field along a, and the shear in the plane normal to the field. The crystal isn't polar, so an equal pressure on all sides gives no polarisation.", "No total e here reaches 0.1 C/m², and two programs' values can differ by 0.02 C/m², so e and the figures that follow from it are rough."]}, "run_times": {"this_property": ["r²SCAN+rVV10 finite-difference Γ-point phonons with their ground state (8 atoms, 75 k-points): 47 s on 16 vCPUs (AMD EPYC).", "r²SCAN DFPT permittivity and Born charges with their ground state (8 atoms, 75 k-points, 6×6×6 k-mesh for the density and further k-points of its own for the field's response): 26 s on 16 vCPUs (AMD EPYC).", "r²SCAN+rVV10 single point with Berry-phase polarisation, 3 runs (8 atoms, 6×6×6 k-mesh): 66 to 82 s each on 4 vCPUs (AMD EPYC), summing to 3.8 min.", "r²SCAN+rVV10 single point with Berry-phase polarisation, 2 runs (8 atoms, 6×6×6 k-mesh): 43 s each on 16 vCPUs (AMD EPYC).", "Together these used 58 vCPU-minutes."]}}